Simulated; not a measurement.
{"formula": "Ti6AgBi", "space_group": "Amm2", "property": "magnetic ground state among collinear orders", "method": {"name": "r²SCAN", "program": "dft", "known_error": "On metals with no moment on V to Ni or in an f shell in our tests, it told rightly whether a magnet has a net moment or is an antiferromagnet in 4 of 7, gave moments to 7 of 18 that have no magnetic order, and made weak magnets' moments several times too large. Its competing phases and elements may have used any of our builds. Put on one zero, their energies agreed within 0.13 meV per atom in nine of ten, but about one magnetic run in fifty ended in another state."}, "notes": ["The moments are spins alone, and a site's is that within a sphere whose radius is about 0.4 of its atom's shortest bond.", "A label such as Ti1 counts that element's sites, in the structure's order.", "The values with spin–orbit coupling rest on a further run, with no atom moved and the spins started along c. All the others leave it out.", "r²SCAN can give a metal moments that are too large, or that the real one lacks, and can choose the wrong order."], "caution": "Some of these results are doubtful; see the notes after them.", "structure": {"cell": {"a": 4.767, "b": 6.198, "c": 9.823}, "sites": [["Ti", "2a", 0, 0, 0], ["Ti", "2b", 0.5, 0, 0.2669], ["Ti", "4d", 0, 0.2427, 0.7313], ["Ti", "4e", 0.5, 0.2273, 0.5462], ["Ag", "2a", 0, 0, 0.4696], ["Bi", "2b", 0.5, 0, 0.8073]], "relaxed_in": "r²SCAN", "starting_structure": "a calculated one from the Alexandria database"}, "values": {"magnetic_order": "antiferromagnetic", "kind_of_order_is_decided_in_this_method": true, "net_moment_μB_per_formula_unit": 0.0, "site_moments_μB": {"Ti1": [1.14, -1.14], "Ti2": [1.13, -1.13], "Ti3": [0.37, -0.37], "Ti4": [0.78, -0.78], "Ag": [0.04, -0.04]}, "with_spin_orbit": {"sizes_of_spin_moments_μB": {"Ti": {"from": 0.38, "to": 1.14}}}, "without_it_on_the_same_k_points": {"sizes_of_spin_moments_μB": {"Ti": {"from": 0.38, "to": 1.14}}}, "list_of_orders": [{"order": "the ground state's order (spins opposed in all of the Ti2–Ti4 pairs at 2.79 Å, all of the Ti2–Ti3 pairs at 2.84 Å, none of the Ti2–Ti4 pairs at 3.03 Å and none of the Ti1–Ti2 pairs at 4.54 Å)", "energy_meV_per_magnetic_atom": -9.1}, {"order": "parallel spins", "energy_meV_per_magnetic_atom": 0}, {"order": "spins opposed in none of the Ti2–Ti4 pairs at 2.79 Å, none at 3.03 Å and half of the Ti1–Ti2 pairs at 4.54 Å (0.2 to 1.2 μB on only half of the Ti)", "energy_meV_per_magnetic_atom": 3.7}]}, "ground_state": {"method": "r²SCAN", "program": "dft", "energy_above_hull_meV_per_atom": 56}, "notes_on_the_results": {"notes": ["By their coarse meshes of k-points, the list's energies can be several meV off.", "Spins are opposed in all of the Ti2–Ti4 pairs at 2.75 Å and in none of the Ti4–Ti4 pairs at 2.82 Å. The spins form (001) layers 2.5 Å apart, two up and two down.", "This is the lowest state found from 17 collinear starts. The list's distances and energies, per magnetic atom, are from rougher runs with fewer k-points, on the structure relaxed from parallel spins. With the two compared states relaxed and with the full k-points, this state lies 31 meV per magnetic atom below parallel spins. The list leaves out further states, from +17.0 up. The atoms that count as magnetic here are 2/3 of the Ti.", "This order ends lower than in the list, after a relaxation that shifts atoms by up to 0.11 Å."]}}